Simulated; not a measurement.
{"step": "Mo((CH3)3CN)2(N(CH3)2)2* + H* → Mo((CH3)3CN)2(N(CH3)2)* + HN(CH3)2*", "face": "tetragonal MoSi₂(110)", "about": "Part of a network of reactions for the thermal atomic layer deposition of MoSi2 on itself. The slab was cut from the crystal at rev-vdW-DF2's lattice (a = 3.215, c = 7.867 Å), and is 6.8 Å thick, with its lowest 50% of atoms held and Mo and Si outermost. In rev-vdW-DF2 its surface energy is 8% above that of the lowest face that was tried, (112), at chemical potentials midway between those of the film's equilibria with its two neighbouring solids. In rev-vdW-DF2's tests of this slab with Cl, CO and an adatom, a finer k-mesh than the energies' moved an energy of adsorption by up to 0.005 eV (0.2%), a wider cell (where the site was the same) by 0.007 eV (0.3%), and more held layers by 0.04 eV (2.1%), where the percentages are of those energies' mean size. The film is taken to be this form of the crystal, though it may grow in another, or be amorphous.", "method": "Plane-wave PAW DFT in our DFT code. rev-vdW-DF2 made the structures and vibrations, from starts that learned potentials proposed, and r²SCAN+rVV10, optB88-vdW and RPBE are single points on those structures. optB88-vdW is close kin to rev-vdW-DF2, so their agreement shows little, and RPBE has no dispersion, so it binds large fragments too weakly. A star marks what is adsorbed. Each fragment is alone in its cell on a clean face, where a film that grows is crowded and rough. Energies are electronic, with no zero-point energy unless they say so. The slab is Mo36Si72, with its lowest 54 atoms held, in a cell of 1.61 nm² by 25 Å, with a dipole correction. Its k-mesh is 2×2 shifted for structures and 3×3 shifted for energies, which are extrapolated from a Gaussian smearing of 0.2 eV. Each energy had a search for lower electronic states. rev-vdW-DF2's also tested for a magnet, and the other methods have spin only where it found one. Wavenumbers are with the slab held still, so by the reduced mass the stretch of a bond to one of its atoms is too low, by up to about half where that atom is much the lighter. Reactants and products are each at their lowest found, and apart, from runs that aren't among those timed here. For a metal complex that any cycle doses, a whole silane, H2, O2, O3 and N2O, that is only among the forms in which it lands from the gas. Atoms count as bonded within 1.22 times the sum of their covalent radii plus 0.1 Å, and hollows of different stacking aren't told apart.", "search": "The learned potential PET-MAD began 18 scans and 40 guesses with the bonds half made, and refined the lowest, which it also tried at 24 other places. Another learned potential climbed from 32 copies of the lowest tops. DFT tried 2 of the lowest paths, and a lower one may exist. Moves between sites and conformers are taken to be faster than the step. One calculator jumped between all these structures, which is the likely cause of any warning on its trajectory's energy.", "known_errors": ["Against 15 barriers of small molecules on Ru, Rh, Ir and NiAl, derived from measurements (three are those of functionals that match molecular beams, one of them RPBE), the mean absolute error was 0.41 eV (46% of the mean size) in rev-vdW-DF2, 0.50 (55%) in r²SCAN+rVV10, 0.35 (39%) in optB88-vdW and 0.16 (18%) in RPBE. On average rev-vdW-DF2 put the 7 from the gas 0.56 eV (77%) too low, the 5 splittings on the surface 0.29 eV (31%) too low and the 3 recombinations 0.28 eV (22%) too high. In rev-vdW-DF2, 29 differences between them of over 0.2 eV (0.87 on average) were 58% off, and 86% had the right sign. So rev-vdW-DF2 missed our pass mark (0.2 eV and 25%, with differences under 50% off and 85% right in sign). RPBE met it. Trends between faces are barely tested. No measured case had a halogen, a precursor or a large ligand, or was on Mo or a silicide.", "In all 26 whole reactions that were checked against tabulated enthalpies (of metal halides, carbonyls and RuO₄), all four methods put the way from the gaseous precursor to the film too far uphill, by a mean 1.6 to 1.9 eV a molecule (47% to 57% of the mean size). Their spread doesn't show this error, and how it's shared among the steps is unknown.", "A random 162 steps were searched again on PET-MAD alone, about three times as hard and from another seed. In rev-vdW-DF2 its top was over 0.1 eV lower (about 14% of a typical barrier) in 24, and that much higher in 11. Only 10 of the lower ones were converged saddles that lead to the products, and those were at most 0.5 eV lower.", "As a test of the program alone, VASP made r²SCAN+rVV10 single points on the same structures for 1099 steps of smaller fragments without spin. Its barriers differed from our DFT code's by a mean 0.004 eV (0.6% of their mean size), and by at most 0.03."], "outcome": "The top is a saddle that was converged on DFT's forces, with a negative curvature along its mode. DFT relaxations from its two sides gave the structures before and after it. Those could stop at 0.05 eV/Å, so either may be a shelf and no true minimum.", "top_above_the_reactants_eV": {"rev-vdW-DF2": 1.09, "r²SCAN+rVV10": 1.04, "optB88-vdW": 1.13, "RPBE": 0.8, "range": "0.33 eV, 33% of their mean size (0.09 eV without RPBE)"}, "reaction_energy_eV": {"rev-vdW-DF2": -1.35, "r²SCAN+rVV10": -1.5, "optB88-vdW": -1.29, "RPBE": -1.91, "range": "0.62 eV, 41% of their mean size (0.21 eV without RPBE)", "signs": "agree"}, "rates": {"about": "By transition-state theory, at kT/h over the highest in free energy of the top and the two sides, with no tunnelling, diffusion or count of equivalent paths. Where two fragments meet, a constant is per site, and is to be multiplied by both coverages. The adsorbate's atoms vibrate harmonically on a rigid slab, with imaginary modes and those under 50 cm⁻¹ raised to that, which understates the entropy of what is loosely bound.", "°C": [200, 300, 400], "forward": {"rev-vdW-DF2_zero_point_change_to_the_top_eV": -0.04, "rev-vdW-DF2_prefactor_over_the_top_at_300_°C_per_s": "9.3e+13", "log10_rate_constant_per_s": {"rev-vdW-DF2": [2.7, 4.8, 6.2], "r²SCAN+rVV10": [3.2, 5.2, 6.5], "optB88-vdW": [2.3, 4.4, 5.9], "RPBE": [5.8, 7.3, 8.4], "range": [3.5, 2.9, 2.5], "range_without_RPBE": [0.9, 0.8, 0.6]}}, "backward": {"rev-vdW-DF2_zero_point_change_to_the_top_eV": -0.27, "rev-vdW-DF2_prefactor_over_the_top_at_300_°C_per_s": "7.4e+12", "log10_rate_constant_per_s": {"rev-vdW-DF2": [-10.4, -6.2, -3.3], "r²SCAN+rVV10": [-11.5, -7.2, -4.1], "optB88-vdW": [-10.1, -6.0, -3.2], "RPBE": [-13.2, -8.6, -5.3], "range": [3.1, 2.6, 2.1], "range_without_RPBE": [1.4, 1.2, 0.9]}}}, "in_rev-vdW-DF2": {"apart": {"Mo((CH3)3CN)2(N(CH3)2)2*": "Mo to 2 Mo and 2 Si; H to 1 Mo; N to 1 Mo (×2)", "H*": "H to 1 Mo", "Mo((CH3)3CN)2(N(CH3)2)*": "Mo to 2 Mo and 2 Si; H to 1 Mo; N to 1 Mo (×2)", "HN(CH3)2*": "N to 1 Mo"}, "along_the_path": {"before": {"eV_against_the_top_on_the_structures_mesh": -0.37, "parting_Mo1–N43_Å": 2.3, "forming_N43–H48_Å": 2.15, "bonded": "Mo to 2 Mo and 2 Si; N to 1 Mo (×2); H to 1 Mo; H to 1 Mo and 1 Si"}, "top": {"eV_against_the_top_on_the_structures_mesh": 0.0, "parting_Mo1–N43_Å": 3.14, "forming_N43–H48_Å": 1.55, "bonded": "Mo to 1 Mo and 2 Si; N to 1 Mo (×2); H to 1 Mo; H to 1 Mo and 1 Si"}, "after": {"eV_against_the_top_on_the_structures_mesh": -1.19, "parting_Mo1–N43_Å": 3.93, "forming_N43–H48_Å": 1.03, "bonded": "Mo to 1 Mo and 2 Si; N to 1 Mo (×2); H to 1 Mo"}}, "at_the_top": {"bonds_to_the_slab_Å": {"Mo1–Si(s)": [2.56, 2.72], "Mo1–Mo(s)": [2.86], "N15–Mo(s)": [2.02], "H22–Mo(s)": [2.09], "N43–Mo(s)": [2.24], "H48–Si(s)": [1.77], "H48–Mo(s)": [1.84]}, "own_bonds_Å": {"C2–C6": 1.54, "C6–C7": 1.54, "C6–C11": 1.53, "Mo1–N15": 1.97, "C6–N15": 1.5, "C16–C20": 1.54, "C20–C21": 1.54, "C20–C25": 1.54, "Mo1–N29": 1.78, "C20–N29": 1.44, "Mo1–N34": 2.02, "C30–N34": 1.45, "N34–C35": 1.46, "C39–N43": 1.45, "N43–C44": 1.46}, "bader_charge_e": -0.83, "bader_charges_e": {"Mo1": 1.61, "C2": 0.01, "C6": 0.34, "C7": 0.02, "C11": 0.01, "N15": -1.09, "C16": 0.03, "C20": 0.4, "C21": -0.0, "C25": 0.02, "N29": -1.04, "C30": 0.33, "N34": -1.06, "C35": 0.34, "C39": 0.32, "N43": -0.99, "C44": 0.33}, "work_function_eV": {"clean": 4.45, "with_it": 3.65}, "d_band_centre_of_the_bonded_atoms_when_clean_eV": -0.11, "largest_move_of_a_slab_atom_Å": 0.29, "wavenumbers_cm-1": "709i 46 54 73 77 91 92 100 107 109 118 129 139 149 154 156 166 178 189 194 209 222 231 234 237 240 244 266 279 281 288 293 311 313 316 320 340 354 383 390 402 464 480 495 502 507 521 525 564 609 685 773 786 872 887 896 898 906 910 919 940 953 983 990 1008 1014 1018 1023 1049 1050 1081 1091 1094 1130 1142 1143 1162 1175 1179 1183 1188 1193 1209 1261 1328 1330 1336 1356 1358 1361 1372 1388 1393 1397 1399 1405 1407 1411 1412 1414 1420 1424 1426 1428 1430 1431 1433 1433 1435 1440 1443 1452 1458 1464 2645 2754 2802 2803 2853 2856 2881 2902 2921 2926 2928 2931 2938 2942 2958 2970 2979 2981 2986 2999 3008 3011 3017 3028 3029 3031 3035 3037 3059 3063", "structure_Å": "Mo1 0.00 0.00 2.28; C2 3.45 2.08 3.19; H3 3.73 1.02 3.08; H4 3.93 2.48 4.09; H5 3.85 2.64 2.33; C6 1.92 2.23 3.31; C7 1.53 1.63 4.67; H8 1.95 2.25 5.48; H9 0.44 1.57 4.80; H10 1.95 0.62 4.78; C11 1.56 3.72 3.32; H12 0.47 3.87 3.31; H13 1.97 4.20 4.22; H14 1.99 4.24 2.45; N15 1.24 1.53 2.18; C16 -2.89 0.78 5.11; H17 -3.29 -0.24 4.96; H18 -3.67 1.39 5.58; H19 -2.03 0.72 5.79; C20 -2.46 1.40 3.76; C21 -3.67 1.41 2.81; H22 -3.36 2.04 1.92; H23 -3.99 0.40 2.54; H24 -4.52 1.95 3.25; C25 -2.02 2.86 3.99; H26 -2.87 3.46 4.35; H27 -1.21 2.92 4.73; H28 -1.67 3.30 3.04; N29 -1.37 0.62 3.23; C30 2.42 -1.77 3.16; H31 2.50 -2.88 3.26; H32 2.78 -1.48 2.15; H33 3.14 -1.33 3.88; N34 1.07 -1.31 3.39; C35 0.64 -1.69 4.72; H36 0.74 -2.78 4.88; H37 -0.41 -1.41 4.89; H38 1.26 -1.21 5.50; C39 -0.86 -3.87 2.90; H40 -0.99 -3.85 3.99; H41 -1.28 -4.85 2.54; H42 0.21 -3.87 2.65; N43 -1.53 -2.74 2.28; C44 -2.74 -2.40 3.03; H45 -3.19 -1.48 2.63; H46 -3.51 -3.20 2.99; H47 -2.48 -2.23 4.09; H48 -2.38 -3.42 1.18; Si(s) 1.03 -1.12 0.03; Si(s) -1.31 0.24 0.09; Mo(s) 1.08 1.59 0.17; Mo(s) -3.53 1.57 -0.11; Mo(s) -1.29 -2.43 0.07; Si(s) -3.60 -3.77 -0.06"}}, "notes": ["Whatever has over nine atoms other than H is in a wider cell than the rest. Each energy is taken against its own cell's clean slab."], "run_times": ["a search for a fragment's poses with the learned potential PET-MAD (155 atoms): 3,640 s on 16 vCPUs (AMD EPYC).", "a search for a step's saddles with the learned potential PET-MAD (156 atoms): 5,101 s on 16 vCPUs (AMD EPYC).", "rev-vdW-DF2 search for a saddle and its ends in our DFT code, with the learned potential PET-MAD choosing the steps (156 atoms): 2,402 s on 16 vCPUs (Intel Xeon).", "rev-vdW-DF2 relaxation of a slab in our DFT code (108 atoms): 53 s on 16 vCPUs (Intel Xeon).", "rev-vdW-DF2 single point on a slab in our DFT code, with a search for lower electronic states, 3 runs (108 to 156 atoms): 39 to 999 s each on 16 vCPUs (AMD EPYC, Intel Xeon).", "r²SCAN+rVV10 single point on a slab in our DFT code, with a search for lower electronic states, 2 runs (108 to 156 atoms): 235 to 594 s each on 16 vCPUs (AMD EPYC, Intel Xeon).", "optB88-vdW single point on a slab in our DFT code, with a search for lower electronic states, 2 runs (108 to 156 atoms): 76 to 267 s each on 16 vCPUs (AMD EPYC, Intel Xeon).", "RPBE single point on a slab in our DFT code, with a search for lower electronic states, 2 runs (108 to 156 atoms): 95 to 147 s each on 16 vCPUs (Intel Xeon).", "searches for saddles and their ends with a learned potential, and not DFT (156 atoms): 34 s on one shared H100.", "rev-vdW-DF2 force constants of an adsorbate by finite differences in our DFT code, 8 runs (156 atoms): 752 to 4,137 s each on 16 vCPUs (AMD EPYC, Intel Xeon)."]}